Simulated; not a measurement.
{"formula": "Sc3SbTe2", "space_group": "Immm", "property": "Mössbauer parameters", "of": {"nucleus": "121Sb"}, "method": {"name": "r²SCAN+rVV10", "program": "dft", "known_error": "In our tests its isomer shifts missed 16 measured ones by 0.5 mm/s on average, and its quadrupole couplings missed 83 measured ones of various elements, three of them Sb's, by 10% in the median."}, "notes": ["The parameters are for atoms at rest. Velocities are for the γ ray of 37.13 keV. The coupling is eQVzz, for the ground level's tabulated quadrupole moment Q of −543 mb (Stone, IAEA, INDC(NDS)-0833, 2021).", "The isomer shift is against InSb, from the density at the nucleus by a straight line that is fitted to the measured shifts of 16 sites. In our tests that line put InSb itself at +0.47 mm/s, and not at zero. How well it ranks similar crystals hasn't been tested.", "Spin–orbit coupling is left out, which can move the gradients at and beside Sb and Te. In our tests it moved some heavy elements' by next to nothing, and Bi's in Bi₂Se₃ by over half."], "values": {"sites": {"Sb": {"isomer_shift_mm_per_s": 1.67, "quadrupole_coupling_mm_per_s": -1.4, "Vzz_1e21_V_per_m2": 3.19, "asymmetry": 0.27, "Vzz_axis": "along b (towards a neighbouring Sc)"}}}, "structure": {"cell": {"a": 4.147, "b": 5.846, "c": 12.47}, "sites": [["Sc", "2a", 0, 0, 0], ["Sc", "4i", 0, 0, 0.3416], ["Sb", "2d", 0.5, 0, 0.5], ["Te", "4j", 0.5, 0, 0.1692]], "relaxed_in": "r²SCAN+rVV10", "starting_structure": "a calculated one from the Alexandria database"}, "ground_state": {"method": "r²SCAN+rVV10", "program": "dft", "energy_above_hull_meV_per_atom": 42, "magnetic_order": "none"}, "notes_on_the_results": {"notes": ["By Löwdin's projections, Sb's valence shell holds 1.58 s and 4.14 p electrons, of which the p orbital along the axis of Vzz holds 1.38 electrons, and the two across it 1.38 each on average. These counts move charge from anions to cations, so they compare only between sites with like neighbours, and to about 0.03 electron. In our tests an imbalance of under 0.2 electron followed the gradient poorly. In a few test crystals an s electron was worth about −19 mm/s of shift, and a p electron +1."]}, "run_times": {"this_property": ["r²SCAN+rVV10 single point with electric field gradients, 2 runs (6 atoms): 9 s (1,125 k-points) and 15 s (2,880 k-points) on 16 vCPUs (AMD EPYC).", "r²SCAN+rVV10 single point (6 atoms, 576 k-points): 26 s on 4 vCPUs (AMD EPYC).", "Together these used 8.1 vCPU-minutes."]}}